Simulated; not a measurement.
{"formula": "TlNdBr4", "space_group": "C2/c", "property": "band gap", "method": {"name": "HSE06, without phonons or spin–orbit coupling, but for the values that name the coupling", "program": "our DFT code"}, "notes": ["HSE06's band edges were sought on its k-mesh, at points where the ground state's bands lie at or near their edges, and where its own levels pointed to a narrower gap. So a place that symmetry doesn't fix is usually taken from those bands, and is only rough.", "Real 4f levels can lie within the gap, and absorb light below it.", "In our tests on five halides of Tl or Pb, HSE06's gap with the coupling was 0.4 to 1.0 eV narrower than the measured one.", "Coordinates of k are in the reciprocal axes of the conventional cell.", "The remaining notes are on the crystal's structure and ground state.", "Nd is calculated as trivalent, with its 4f electrons held in the core, so their moment and levels are left out. Its PAW file is pslibrary's, regenerated with an added f projector that was set by agreement with VASP.", "The ground state's values with spin–orbit coupling are our DFT code's without it, plus the changes that VASP finds in r²SCAN, since our DFT code can't add it with our PAW files that hold 4f electrons in the core."], "values": {"band_gap_eV": 4.46, "gap_type": "indirect", "valence_top_at": "zone-boundary point k = (0, 1, 0)", "conduction_bottom_at": "near k = (0.18, 0.96, −0.54)", "least_direct_gap_eV": 4.62, "least_direct_gap_at": "near k = (0.41, 0.08, −0.61)", "band_gap_with_spin_orbit_eV": 4.39, "least_direct_gap_with_spin_orbit_eV": 4.57}, "structure": {"cell": {"a": 7.955, "b": 18.764, "c": 6.824, "beta": 114.37}, "sites": [["Tl", "4e", 0, 0.1906, 0.25], ["Nd", "4e", 0, 0.4281, 0.25], ["Br", "8f", 0.2256, 0.4521, 0.7015], ["Br", "8f", 0.2437, 0.3239, 0.2193]], "relaxed_in": "r²SCAN+rVV10", "starting_structure": "a calculated one from the Alexandria database"}, "ground_state": {"method": "r²SCAN+rVV10", "program": "our DFT code", "energy_above_hull_meV_per_atom": 102, "band_gap_eV": 3.88, "band_gap_with_spin_orbit_eV": 3.81, "magnetic_order_without_4f_moments": "none"}, "notes_on_the_results": {"notes": ["The gap with spin–orbit coupling is HSE06's, less the 0.07 eV that the coupling takes from the gap in VASP's r²SCAN on this structure. That is only an estimate. The least direct gap with it is estimated in the same way. The coupling can't be added in our DFT code, since our PAW files with 4f electrons in the core are only scalar-relativistic."], "on_the_method": {"known_error": "In our tests on ten ionic halides to which it gave 4 to 6 eV, HSE06 was 1.1 to 2.6 eV narrower than the measured band gap."}}, "run_times": {"this_property": ["Our DFT code, HSE06 single point with band energies (12 atoms, 12 k-points, bands at 7 k-points): 88 s on 16 vCPUs (AMD EPYC)."]}}